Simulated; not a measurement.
{"formula": "SrIn2As2", "space_group": "P6_3/mmc", "property": "the thermal expansion, the Grüneisen parameter, and the volume and bulk modulus when warm", "method": {"name": "quasi-harmonic phonons, starting from the crystal as relaxed in r²SCAN+rVV10", "program": "The DFT code; the learned potential PET-OMAD; the learned potential PET-MAD; the learned potential PET-OMat", "settings": {"functional": "PBEsol", "axes": false}, "run_in": "PBEsol", "by_quantity": ["bulk modulus: PBEsol, Reuss's bound at 300 K, on the crystal relaxed again in that", "Grüneisen parameter: PBEsol, quasi-harmonic to first order, at 300 K, on the crystal relaxed again in that", "heat capacity: PBEsol, quasi-harmonic to first order, at constant pressure, with the electrons' part, if any, at 300 K, on the crystal relaxed again in that", "linear thermal expansion: PBEsol, quasi-harmonic to first order, at 300 K, on the crystal relaxed again in that; a mean over directions", "mean linear thermal expansion: PBEsol, quasi-harmonic to first order, on the crystal relaxed again in that; a mean over directions"], "in_general": "Phonons at a few wavevectors are calculated with the crystal pulled and pushed, after relaxing it in the chosen functional. Grüneisen's relation gives the expansion, at the volume of 0 K. Further anharmonicity and magnetic disorder are left out. For 50 simple crystals at 300 K, PBEsol and r²SCAN were typically 5–10% off measurement, and one time in ten a quarter off (Adachi, 2009; Corruccini and Gniewek, 1961; others). The DFT code gives the forces and stresses. Our own scripts take the compliance and the phonons by finite differences, and sum over the modes. Learned potentials, on structures that they relaxed, usually guide the choice of wavevectors and swelling.", "caveats": ["Learned potentials only chose its wavevectors and screened its stability.", "Here the full approximation takes each frequency as a straight line in the strain. In our test on seven cubic crystals, a fifth to a third of its rise over the first-order value came from that simplification.", "This first-order formula was chosen here over the full quasi-harmonic one because it matched measured expansions better, and this crystal may have been among those compared."]}, "caution": "Some of these results are doubtful; see the notes after them.", "values": {"mean_linear_thermal_expansion_at_300_K_by_PBEsol_in_10⁻⁶/K": 11.1, "mean_linear_thermal_expansion_from_300_to_1000_K_by_PBEsol_in_10⁻⁶/K": 11.4, "mean_Grüneisen_parameter_at_300_K_by_PBEsol": 1.13, "thermal_pressure_coefficient_at_300_K_by_PBEsol_in_MPa/K": 1.62, "Reuss_bulk_modulus_at_300_K_by_PBEsol_in_GPa": "47.3 (and 49.4 at 0 K without vibrations)", "heat_capacity_at_constant_pressure_at_300_K_by_PBEsol_in_J/(K·mol_of_atoms)": 24.4, "volume_at_300_K_with_vibrations_by_PBEsol_in_Å³_per_atom": "28.15 (and 27.85 without them)", "mean_linear_thermal_expansion_at_300_K_in_the_full_quasi-harmonic_approximation_by_PBEsol_in_10⁻⁶/K": 11.7, "share_of_the_positive_part_of_the_expansion_at_300_K_that_modes_with_a_negative_Grüneisen_parameter_cancel_by_PBEsol_in_%": 2}, "structure": {"cell": {"a": 4.229, "c": 18.13}, "sites": [["Sr", "2a", 0, 0, 0], ["In", "4f", "1/3", "2/3", 0.1733], ["As", "4f", "1/3", "2/3", 0.6087]], "relaxed_in": "r²SCAN+rVV10", "starting_structure": "a calculated one from the Materials Project"}, "notes_on_the_results": {"notes": ["Thermal expansion, quasi-harmonic to first order, in the DFT code with PBEsol, after relaxing the crystal again in that method, to 27.85 Å³ per atom. The phonons are frozen waves at 2 special wavevectors, in supercells of up to 20 atoms, with the crystal pulled and pushed by up to 0.8%. The wavevectors were chosen by the learned potentials PET-OMAD and PET-MAD, which give 14.4 and 11.8 × 10⁻⁶/K for the mean coefficient, on structures that the potentials relaxed and DFT didn't. In our tests such a set typically missed a denser one's mean coefficient by 1%, and one time in ten by 4%.", "At 300 K the mean linear coefficient is 11.1 × 10⁻⁶/K. The mean coefficient is 7.9 at 100 K, 10.5 at 200 K, 11.3 at 400 K, 11.4 at 500 K, 11.5 at 700 K, 11.5 at 1000 K and 11.6 at 1300 K, and averages 11.4 from 300 to 1000 K. The modes and the stiffness are kept as at 0 K, so a real crystal's coefficient usually rises further when hot.", "At 300 K the coefficient is the mean Grüneisen parameter, 1.13, times the heat capacity, 1.43 J/(K cm³), over three times the bulk modulus, 48.7 GPa by Reuss's bound, all at the volume that zero-point motion gives at 0 K. The first two multiply to the thermal pressure coefficient, by which the pressure rises at fixed volume: 1.62 MPa/K. The full quasi-harmonic approximation, which lets the crystal soften as it swells, gives 11.7 × 10⁻⁶/K, and in insulators tends to overshoot. Here the full approximation takes each frequency as a straight line in the strain. In our test on seven cubic crystals, a fifth to a third of its rise over the first-order value came from that simplification.", "The lowest third of the modes, at 58 cm⁻¹ on average and with 57% of their kinetic energy on In, have a Grüneisen parameter of 0.35, and add 1.2 × 10⁻⁶/K to the mean coefficient. For the middle third (129 cm⁻¹, 38% on Sr) those are 1.46 and 4.8, and for the highest (184 cm⁻¹, 68% on As) 1.62 and 5.1. In our test, a finer set of wavevectors typically moved such a parameter by under 0.1, but by up to 0.4, and a frequency by up to 6%. Modes with a negative Grüneisen parameter cancel 2% of what the rest adds.", "Zero-point motion changes the static crystal's volume by +0.37%, and warming to 300 K by a further +0.72%, which makes 28.15 Å³ per atom. That takes the bulk modulus from the static crystal's 49.4 GPa to 47.3. The heat capacity at 300 K is 24.1 J/(K·mol of atoms) at constant volume, and 24.4 at constant pressure.", "The calculated modes' frequencies follow, in cm⁻¹ at the volume of 0 K, with each one's Grüneisen parameter under an even pressure in brackets. At A, which stands for 25.0% of the zone: 4 × 20 (−0.14), 2 × 36 (1.32), 4 × 51 (0.98), 4 × 95 (1.95), 2 × 106 (1.39), 2 × 157 (1.29), 4 × 176 (1.65), 4 × 179 (1.65), 2 × 180 (1.22), 2 × 204 (1.21). At L, which stands for 75.0% of the zone: 2 × 52 (−0.30), 2 × 53 (0.12), 2 × 65 (0.18), 2 × 69 (−0.15), 2 × 89 (1.48), 2 × 99 (0.63), 2 × 100 (1.89), 2 × 142 (1.36), 2 × 150 (1.48), 2 × 159 (1.63), 2 × 168 (1.63), 2 × 176 (1.76), 2 × 180 (1.83), 2 × 188 (1.65), 2 × 209 (1.46).", "In DFT the crystal is stable at the wavevectors that were calculated, near the volume that zero-point motion gives it, and hasn't been tested elsewhere. It is stable throughout the zone in the learned potentials PET-OMAD, PET-MAD and PET-OMat, on structures that the potentials relaxed and DFT didn't. Left out are defects, melting and other changes of phase, and any anharmonicity beyond the modes' shift with strain."], "on_the_method": {"caveats": ["The wavevectors were chosen by the learned potentials PET-OMAD and PET-MAD, which give 14.4 and 11.8 × 10⁻⁶/K for the mean coefficient, on structures that the potentials relaxed and DFT didn't. In our tests such a set typically missed a denser one's mean coefficient by 1%, and one time in ten by 4%.", "For the middle third (129 cm⁻¹, 38% on Sr) those are 1.46 and 4.8, and for the highest (184 cm⁻¹, 68% on As) 1.62 and 5.1. In our test, a finer set of wavevectors typically moved such a parameter by under 0.1, but by up to 0.4, and a frequency by up to 6%."]}}, "run_times": {"this_calculation": ["PBEsol single point, 14 runs (10 atoms): from 5 s (72 k-points) to 10 s (300 k-points) on 4 vCPUs (AMD EPYC), summing to 1.9 min.", "PBEsol single point, 16 runs (20 atoms): from 21 s to 71 s (both of those: 100 k-points) on 16 vCPUs, summing to 11 min.", "PBEsol relaxation (10 atoms, 98 k-points, 5 steps): 12 s on 4 vCPUs (AMD EPYC).", "The learned potential PET-OMAD, relaxation, and quasi-harmonic phonons in supercells (10-atom unit cell): 66 s on 4 vCPUs (AMD EPYC).", "The learned potential PET-MAD, relaxation, and quasi-harmonic phonons in supercells (10-atom unit cell): 89 s on 4 vCPUs (AMD EPYC).", "The learned potential PET-OMat, relaxation, and quasi-harmonic phonons in supercells (10-atom unit cell): 70 s on 4 vCPUs (AMD EPYC).", "Together these used 3.3 vCPU-hours."]}}